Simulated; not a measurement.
{"series": "Ni(tmeda)Cl2* + Al(CH3)3* → Ni(tmeda)Cl* + Al(CH3)3Cl* (tmeda is tetramethylethylenediamine, C6H16N2), on the clean faces of conductors", "what_changes": "the face", "about": "These values are gathered from the members' own records, and the series may have further members that aren't given here. A pair of members is compared in the methods that have both. The methods disagree on it if two put it in opposite orders, each by more than any stated margin, and it's otherwise too close to tell if one is within that margin. Signs are counted likewise. A percentage is null where the mean size is within the margin. Agreement between methods doesn't show that they're right.", "quantities": [{"quantity": "the reaction's energy, in eV", "methods_and_checks": ["Plane-wave PAW DFT. rev-vdW-DF2 made the structures and vibrations, from starts that learned potentials proposed, and r²SCAN+rVV10, optB88-vdW and RPBE are single points on those structures. optB88-vdW is close kin to rev-vdW-DF2, so their agreement shows little, and RPBE has no dispersion, so it binds large fragments too weakly. A star marks what is adsorbed. Each fragment is alone in its cell on a clean face, where a film that grows is crowded and rough. Energies are electronic, with no zero-point energy unless they say so. Against 9 binding energies of H, O and small molecules on Ru, Rh and Ir, derived from measurements, the mean absolute error was 0.33 eV (29% of the mean size) in rev-vdW-DF2, 0.49 (43%) in r²SCAN+rVV10, 0.33 (29%) in optB88-vdW and 0.29 (25%) in RPBE. In rev-vdW-DF2, all of them were too strong. RPBE's error is mostly that of NH₃ and two alkanes, which it binds too weakly or not at all. In rev-vdW-DF2, 7 differences between them of over 0.2 eV (0.61 on average) were 25% off, and 100% had the right sign. So rev-vdW-DF2 missed our pass mark (0.2 eV and 25%, with differences under 50% off and 85% right in sign). Trends between faces are barely tested. No measured case had a halogen, a precursor or a large ligand, or was on Mo or a compound. In all 26 whole reactions that were checked against tabulated enthalpies (of metal halides, carbonyls and RuO₄), all four methods put the way from the gaseous precursor to the film too far uphill, by a mean 1.6 to 1.9 eV a molecule (47% to 57% of the mean size). Their spread doesn't show this error, and how it's shared among the steps is unknown."], "members": [{"member": "Ni(111)", "note": "Ni(tmeda)Cl2* is taken as it lands from the gas, with no full bond from its Ni to the slab. A form with one may be much lower, and may be the one in which it lands on another face. Al(CH3)3Cl* is 0.83 eV higher in rev-vdW-DF2 in the lowest pose found with no bond past the usual limit.", "rev-vdW-DF2": -1.03, "r²SCAN+rVV10": -1.02, "optB88-vdW": -0.95, "RPBE": -0.78}, {"member": "NiAl(100)", "rev-vdW-DF2": -0.1, "r²SCAN+rVV10": -0.06, "optB88-vdW": -0.1, "RPBE": -0.09}, {"member": "NiAl(110)", "note": "Ni(tmeda)Cl2* is taken as it lands from the gas, with no full bond from its Ni to the slab. A form with one may be much lower, and may be the one in which it lands on another face.", "rev-vdW-DF2": -0.72, "r²SCAN+rVV10": -0.3, "optB88-vdW": -0.75, "RPBE": -0.67}, {"member": "Ni₂Al₃(10-11)", "rev-vdW-DF2": -0.29, "r²SCAN+rVV10": -0.29, "optB88-vdW": -0.34, "RPBE": -0.63}], "agreement": {"margin": 0.05, "all methods but RPBE": {"on_each_member's_sign": {"agree": 4, "disagree": 0}, "on_each_pair's_order": {"agree": 5, "disagree": 0, "too_close_to_tell": 1}}, "all methods": {"on_each_member's_sign": {"agree": 4, "disagree": 0}, "on_each_pair's_order": {"agree": 5, "disagree": 0, "too_close_to_tell": 1}}, "r²SCAN+rVV10 against rev-vdW-DF2": {"on_each_member's_sign": {"agree": 4, "disagree": 0}, "on_each_pair's_order": {"agree": 5, "disagree": 0, "too_close_to_tell": 1}, "mean_difference": 0.117, "mean_absolute_difference_as_percent_of_the_mean_size": 22.0, "mean_absolute_difference_in_changes_between_members_as_percent_of_their_mean_size": 40.1}, "optB88-vdW against rev-vdW-DF2": {"on_each_member's_sign": {"agree": 4, "disagree": 0}, "on_each_pair's_order": {"agree": 6, "disagree": 0}, "mean_difference": 0.0, "mean_absolute_difference_as_percent_of_the_mean_size": 7.5, "mean_absolute_difference_in_changes_between_members_as_percent_of_their_mean_size": 13.0}, "RPBE against rev-vdW-DF2": {"on_each_member's_sign": {"agree": 4, "disagree": 0}, "on_each_pair's_order": {"agree": 5, "disagree": 0, "too_close_to_tell": 1}, "mean_difference": -0.0075, "mean_absolute_difference_as_percent_of_the_mean_size": 30.4, "mean_absolute_difference_in_changes_between_members_as_percent_of_their_mean_size": 56.2}}}, {"quantity": "the barrier, as the rise from the reactants to the highest of them, the top and the products, in eV", "methods_and_checks": ["Plane-wave PAW DFT. rev-vdW-DF2 made the structures and vibrations, from starts that learned potentials proposed, and r²SCAN+rVV10, optB88-vdW and RPBE are single points on those structures. optB88-vdW is close kin to rev-vdW-DF2, so their agreement shows little, and RPBE has no dispersion, so it binds large fragments too weakly. A star marks what is adsorbed. Each fragment is alone in its cell on a clean face, where a film that grows is crowded and rough. Energies are electronic, with no zero-point energy unless they say so. Against 15 barriers of small molecules on Ru, Rh, Ir and NiAl, derived from measurements (three are those of functionals that match molecular beams, one of them RPBE), the mean absolute error was 0.41 eV (46% of the mean size) in rev-vdW-DF2, 0.50 (55%) in r²SCAN+rVV10, 0.35 (39%) in optB88-vdW and 0.16 (18%) in RPBE. On average rev-vdW-DF2 put the 7 from the gas 0.56 eV (77%) too low, the 5 splittings on the surface 0.29 eV (31%) too low and the 3 recombinations 0.28 eV (22%) too high. In rev-vdW-DF2, 29 differences between them of over 0.2 eV (0.87 on average) were 58% off, and 86% had the right sign. So rev-vdW-DF2 missed our pass mark (0.2 eV and 25%, with differences under 50% off and 85% right in sign). RPBE met it. Trends between faces are barely tested. No measured case had a halogen, a precursor or a large ligand, or was on Mo or a silicide. In all 26 whole reactions that were checked against tabulated enthalpies (of metal halides, carbonyls and RuO₄), all four methods put the way from the gaseous precursor to the film too far uphill, by a mean 1.6 to 1.9 eV a molecule (47% to 57% of the mean size). Their spread doesn't show this error, and how it's shared among the steps is unknown."], "members": [{"member": "Ni(111)", "note": "On the lowest proposed path DFT couldn't converge this step's saddle, so the barrier is only an estimate, which may be too high or too low. Ni(tmeda)Cl2* is taken as it lands from the gas, with no full bond from its Ni to the slab. A form with one may be much lower, and may be the one in which it lands on another face. Al(CH3)3Cl* is 0.83 eV higher in rev-vdW-DF2 in the lowest pose found with no bond past the usual limit. ", "rev-vdW-DF2": 0.0, "r²SCAN+rVV10": 0.0, "optB88-vdW": 0.0, "RPBE": 0.06}, {"member": "NiAl(100)", "note": "On the lowest proposed path DFT couldn't converge this step's saddle, so the barrier is only an estimate, which may be too high or too low. ", "rev-vdW-DF2": 0.32, "r²SCAN+rVV10": 0.38, "optB88-vdW": 0.29, "RPBE": 0.53}, {"member": "NiAl(110)", "note": "On the lowest proposed path DFT couldn't converge this step's saddle, so the barrier is only an estimate, which may be too high or too low. Further bonds part past its top. Ni(tmeda)Cl2* is taken as it lands from the gas, with no full bond from its Ni to the slab. A form with one may be much lower, and may be the one in which it lands on another face. ", "rev-vdW-DF2": 0.28, "r²SCAN+rVV10": 0.28, "optB88-vdW": 0.27, "RPBE": 0.8}, {"member": "Ni₂Al₃(10-11)", "note": "On the lowest proposed path DFT couldn't converge this step's saddle, so the barrier is only an estimate, which may be too high or too low.", "r²SCAN+rVV10": 1.0, "optB88-vdW": 0.81, "RPBE": 0.56}]}]}